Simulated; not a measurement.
{"formula": "LiCrAs2O7", "space_group": "C2", "property": "relaxed structure and formation energy", "method": {"name": "r²SCAN+U (U = 1 eV on Cr)", "program": "dft", "known_error": "On oxides and halides with a U in our tests, it missed measured formation enthalpies by 0.03 eV per atom and volumes by 1% on average. Its competing phases and elements may have used any of our builds. Put on one zero, their energies agreed within 0.13 meV per atom in nine of ten, but about one magnetic run in fifty ended in another state."}, "notes": ["A learned potential took the relaxation's first steps, and DFT finished it. No distortion of lower symmetry was looked for, except any that an order of spins or orbitals brings, so the crystal may be unstable against one.", "The hull is built from a list of measured and predicted phases of these elements, in the same method. Most of those were relaxed by a learned potential and then loosely by DFT, which in a few left the potential's cell as it was.", "The energies of the metals with a U, and of O₂, F₂ and Cl₂, each have a shift that is fitted to measured formation enthalpies.", "A label such as O1 counts that element's sites, in the structure's order.", "The formation energy is relative to bcc Li, Cr's fitted energy, black As (not its usual form) and O₂'s fitted energy.", "Our list of phases has no other structure of this formula, so none was compared.", "Its gap is called direct or indirect in the zone of the magnetic cell, which is twice as large as the crystal's primitive cell and folds its bands.", "In our tests on oxides, the gap in r²SCAN with a U missed measured ones by 0.5 eV on average, and was about as often too wide as too narrow.", "r²SCAN+U can choose the wrong magnetic order, or give one to a crystal that really has none."], "values": {"formation_energy_eV_per_atom": -1.826, "energy_above_hull_meV_per_atom": 0, "band_gap_eV": 3.22, "gap_is_direct": false, "least_direct_gap_eV": 3.26, "density_g_per_cm3": 4.25, "volume_Å3_per_atom": 11.39, "magnetic_order": "antiferromagnetic", "kind_of_order_is_decided_in_this_method": true, "net_moment_μB_per_formula_unit": 0.0, "dimensions_of_bonding": 3, "is_polar": true, "nearest_neighbours_Å": {"As–O": 1.65, "Cr–O": 1.95, "Li–O": 2.03}, "neighbours": {"Li": "8 O (4 at 2.03 to 2.07 and 4 at 2.82 to 2.86 Å)", "Cr": "6 O (2 at 1.95, 2 at 1.97 and 2 at 2.01 Å) [CrO₆ octahedron, angles 83 to 100°]", "As": "4 O (1 at 1.65, 2 at 1.68 and 1 at 1.75 Å) [AsO₄ tetrahedron, angles 98 to 119°]", "O1": "2 As at 1.75 Å (132° apart)", "O2 and O4": "1 As at 1.68 Å, 1 Cr at 1.97 to 2.01 Å and 1 Li at 2.03 to 2.07 Å", "O3": "1 As at 1.65 Å, 1 Cr at 1.95 Å (As–O–Cr 154°) and 1 Li at 2.82 Å"}, "shortest_distances_of_other_pairs_Å": {"Li–Cr": 3.07, "Li–As": 3.15}, "lowest_mixture_of_other_formulas": [{"formula": "CrAsO4", "space_group": "Pbcn", "share_of_atoms": 0.545, "formation_energy_eV_per_atom": -1.836, "structure_is_from": "our own calculations"}, {"formula": "LiAsO3", "space_group": "R-3", "share_of_atoms": 0.455, "formation_energy_eV_per_atom": -1.805, "structure_is_from": "the Materials Project"}], "energy_above_that_mixture_meV_per_atom": -3}, "structure": {"cell": {"a": 6.655, "b": 8.227, "c": 4.714, "beta": 103.89}, "sites": [["Li", "2a", 0, 0, 0], ["Cr", "2a", 0, 0.6269, 0], ["As", "4c", 0.2151, 0.2843, 0.4077], ["O", "2b", 0, 0.1974, 0.5], ["O", "4c", 0.1079, 0.806, 0.2727], ["O", "4c", 0.1645, 0.4677, 0.2654], ["O", "4c", 0.2491, 0.6411, 0.8302]], "relaxed_in": "r²SCAN+U (U = 1 eV on Cr)", "before_relaxation": {"source": "a calculated one from the Open Quantum Materials Database", "space_group": "C2", "cell": {"a": 6.612, "b": 8.307, "c": 4.741, "beta": 103.57}, "sites": [["Li", "2a", 0, 0, 0], ["Cr", "2a", 0, 0.6259, 0], ["As", "4c", 0.2206, 0.2867, 0.4065], ["O", "2b", 0, 0.2023, 0.5], ["O", "4c", 0.1026, 0.8083, 0.2685], ["O", "4c", 0.1793, 0.4701, 0.2557], ["O", "4c", 0.2485, 0.6357, 0.8248]]}}, "notes_on_the_results": {"notes": ["Through its 8 O, Li shares edges with 3 Cr and 2 As, and corners with 2 Li and 6 As. Through its 6 O, Cr shares edges with 3 Li, and corners with 6 As. Through its 4 O, As shares an edge with 1 Li, and corners with 3 Li, 3 Cr and 1 As (As–O–As 132°).", "The relaxed crystal is itself among the listed phases, one from OQMD.", "Occupations of the d shells' natural orbitals, out of 1 for each spin, with U = 1 eV on Cr: Cr, majority 0.98 × 2, 0.97, 0.28 × 2 and minority 0.22 × 2, 0.09 × 2, 0.08."]}, "run_times": {"relaxation_and_ground_state": ["The learned potential PET-OMat, first guess at the structure, which DFT may not use (11 atoms): 8 s on 4 vCPUs (AMD EPYC).", "r²SCAN+U single point, 7 runs: from 7 s (11 atoms, 48 k-points, light settings) to 27 s (22 atoms, 24 k-points, spin-polarised, light settings) on 4 vCPUs, summing to 1.8 min.", "r²SCAN+U single point, 5 runs (spin-polarised): from 5 s (22 atoms, 32 k-points, light settings) to 21 s (11 atoms, 324 k-points) on 16 vCPUs, summing to 61 s.", "r²SCAN+U relaxation (11 atoms, 80 k-points, spin-polarised, 7 steps): 9 s on 16 vCPUs (AMD EPYC).", "r²SCAN+U single point with band energies, 3 runs (22 atoms, 160 k-points, spin-polarised): from 31 s (bands at 70 k-points) to 67 s (bands at 91 k-points) on 16 vCPUs, summing to 2.5 min.", "Together these used 66 vCPU-minutes."]}}